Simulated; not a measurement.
{"formula": "KMnNpTe3", "space_group": "P2_1/m", "property": "orbital make-up of the electronic states", "method": {"name": "r²SCAN+rVV10, with Löwdin's projections of the states", "program": "our DFT code", "known_error": "In our tests on 61 crystals, our DFT code and VASP agreed within 0.05 eV on a centre and 1 point on a share nine times in ten, but another choice of orbitals often changes a share by 10 to 60% of itself, and typically moves a centre by 0.1 eV, or by 0.3 for an early metal's d and 0.7 for a metal's p."}, "notes": ["Our DFT code projects the states on free atoms' orbitals, made orthogonal by Löwdin's method, and our own script averages over energy, so counts and shares are approximate.", "A shell's centre is the mean energy of the middle 80% of its filled states, over all its element's atoms, and its marks are the means around their 10% and 90% points. Its count includes its share of the bonds, so a formally empty shell has one too.", "Energies are from the valence-band top, and states are counted down to −12 eV, or −17 for K 3p, Np 6d, Te 5s and Te 5p. A shell may have gaps between its marks, so its centre is a mean and needn't be a level. Weight in a distant band can pull a mark far out, and the centre too.", "In reality the 5f states of Np are much changed by spin–orbit coupling and by correlation, which are left out, so their figures are only a rough guide.", "The shares of the highest filled and the lowest empty state are means over any states that are degenerate with them. Those within 0.3 eV can differ, since a flatter band nearby can outweigh that state.", "The rest of the states lies in shells that aren't named, such as most elements' outer s, or in no orbital, as between the atoms. Most metals' empty p shells aren't projected on, so their neighbours' counts and shares take in part of that weight.", "The d shell of Np is wide enough to take in part of the neighbours' states, so its weight in the filled states can be too high.", "These states are calculated without spin–orbit coupling, which would split Te 5p.", "The remaining notes are on the crystal's structure and ground state.", "A partly filled 5f shell has several states in r²SCAN, and a calculation can end in one that is up to 0.1 eV per atom above the lowest, with another gap and another ranking of the magnetic orders.", "The ground state's moments on neptunium are the spins alone, without the orbital moments that spin–orbit coupling brings. The real moments on neptunium, and their order, may be quite different, or they may vanish.", "With moments on an open 5f shell, the gap in r²SCAN+rVV10 was typically one to two thirds of HSE06's in our tests, both without spin–orbit coupling, which may narrow them.", "r²SCAN+rVV10 can choose the wrong magnetic order, or give one to a crystal that really has none."], "values": {"filled_shells": {"K 3p": {"electrons_per_atom": 6.0, "centre_eV": -14.55, "lower_mark_eV": -14.6, "upper_mark_eV": -14.5}, "Mn 3d": {"electrons_per_atom": 5.4, "centre_eV": -3.72, "lower_mark_eV": -4.5, "upper_mark_eV": -1.8}, "Np 6d": {"electrons_per_atom": 2.1, "centre_eV": null, "lower_mark_eV": null, "upper_mark_eV": -1.6}, "Np 5f": {"electrons_per_atom": 4.2, "centre_eV": -0.93, "lower_mark_eV": -1.9, "upper_mark_eV": -0.5}, "Te 5s": {"electrons_per_atom": 1.7, "centre_eV": -11.03, "lower_mark_eV": -11.7, "upper_mark_eV": -9.5}, "Te 5p": {"electrons_per_atom": 4.7, "centre_eV": -2.57, "lower_mark_eV": -4.3, "upper_mark_eV": -1.4}}, "shares_within_0.3_eV_of_the_valence_band_top_percent": {"Np 5f": 53, "Te 5p": 33, "Mn 3d": 6, "Np 6d": 6, "the rest": 2}, "shares_within_0.3_eV_of_the_conduction_band_bottom_percent": {"Np 6d": 41, "Mn 3d": 34, "Np 5f": 8, "Te 5p": 7, "Te 5s": 1, "the rest": 9}, "shares_of_the_highest_filled_state_percent": {"Np 5f": 46, "Te 5p": 38, "Mn 3d": 9, "Np 6d": 6, "the rest": 2}, "shares_of_the_lowest_empty_state_percent": {"Np 6d": 46, "Mn 3d": 34, "Te 5p": 7, "Np 5f": 2, "Te 5s": 1, "the rest": 9}}, "structure": {"cell": {"a": 9.576, "b": 4.49, "c": 10.215, "beta": 105.27}, "sites": [["K", "2e", 0.1988, 0.25, 0.2345], ["Mn", "2e", 0.0791, 0.25, 0.5987], ["Np", "2e", 0.6722, 0.25, 0.1434], ["Te", "2e", 0.1001, 0.25, 0.8655], ["Te", "2e", 0.5458, 0.25, 0.8286], ["Te", "2e", 0.7904, 0.25, 0.4729]], "relaxed_in": "r²SCAN+rVV10", "starting_structure": "a calculated one from the Alexandria database"}, "ground_state": {"method": "r²SCAN+rVV10", "program": "our DFT code", "energy_above_hull_meV_per_atom": 14, "magnetic_order": "antiferromagnetic"}, "notes_on_the_results": {"notes": ["Part of Np 6d lies far down, among the s bands, which pull its lower mark down to −10.6 eV, and can pull its centre too, which comes out at −3.46 eV, so neither is given as a value.", "The highest energy at which K 3p holds most of the states is −14.47 eV, and the next band begins 2.40 eV above that."]}, "run_times": {"this_property": ["Our DFT code, r²SCAN+rVV10 single point with density of states (24 atoms, 63 k-points, 234-point k-mesh for the density of states, spin-polarised): 20 min on 16 vCPUs (Intel Xeon)."]}}